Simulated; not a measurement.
{"formula": "TlAgHg2Cl6", "space_group": "C2/c", "property": "relaxed structure and formation energy", "method": {"name": "r²SCAN+rVV10", "program": "our DFT code"}, "notes": ["The values with spin–orbit coupling rest on a further run, with no atom moved. All the others leave it out. In our tests on six compounds, our DFT code and VASP differed by 0.01 eV per atom on average in the coupling's effect on the formation energy.", "The hull is built from a list of measured and predicted phases of these elements, in the same method. Most of those were relaxed by a learned potential and then loosely by DFT, which in a few left the potential's cell as it was.", "In our tests the cohesive energies of 22 transition metals missed by 0.4 eV per atom on average, and a compound carries its elements' errors in proportion.", "Without spin–orbit coupling, which lowers free atoms of Tl, Pb, Bi and Po, the cohesive energy is too high.", "A label such as Cl1 counts that element's sites, in the structure's order.", "The formation energy is relative to hcp Tl, fcc Ag, solid Hg and Cl₂ molecules.", "Our list of phases has no other structure of this formula, so none was compared.", "r²SCAN+rVV10 puts Cu's and Ag's filled d levels too high, so such a compound's gap is typically 1 to 2 eV too narrow, and can close."], "caution": "Some of these results are doubtful; see the notes after them.", "structure": {"cell": {"a": 13.795, "b": 11.383, "c": 7.104, "beta": 103.81}, "sites": [["Tl", "4e", 0, 0.1842, 0.25], ["Ag", "4e", 0, 0.5384, 0.25], ["Hg", "8f", 0.2367, 0.4014, 0.1621], ["Cl", "8f", 0.1288, 0.0213, 0.6023], ["Cl", "8f", 0.1182, 0.2836, -0.0559], ["Cl", "8f", 0.1283, 0.4006, 0.477]], "relaxed_in": "r²SCAN+rVV10", "before_relaxation": {"source": "a calculated one from the Alexandria database", "space_group": "C2/c", "cell": {"a": 14.59, "b": 12.493, "c": 7.996, "beta": 111.63}, "sites": [["Tl", "4e", 0, 0.1461, 0.25], ["Ag", "4e", 0, 0.7865, 0.25], ["Hg", "8f", 0.2034, 0.4307, 0.1726], ["Cl", "8f", 0.114, 0.0619, 0.6568], ["Cl", "8f", 0.1323, 0.2482, 0.0485], ["Cl", "8f", 0.1316, 0.4274, 0.4369]]}}, "values": {"formation_energy_eV_per_atom": -0.871, "energy_above_hull_meV_per_atom": 29, "cohesive_energy_eV_per_atom": 2.36, "band_gap_eV": 2.41, "gap_is_direct": false, "least_direct_gap_eV": 2.45, "density_g_per_cm3": 5.68, "volume_Å3_per_atom": 27.08, "magnetic_order": "none", "formation_energy_with_spin_orbit_eV_per_atom": -0.848, "band_gap_with_spin_orbit_eV": 2.39, "least_direct_gap_with_spin_orbit_eV": 2.43, "dimensions_of_bonding": 3, "is_polar": false, "nearest_neighbours_Å": {"Hg–Cl": 2.35, "Ag–Cl": 2.61, "Tl–Cl": 3.22}, "neighbours": {"Tl": "8 Cl at 3.22 to 3.28 Å", "Ag": "6 Cl (2 at 2.61, 2 at 2.76 and 2 at 3.00 Å) [AgCl₆ octahedron, uneven bonds, angles 77 to 106°]", "Hg": "6 Cl (2 at 2.35 to 2.38 and 4 at 2.85 to 3.24 Å, the nearest two 168° apart)", "Cl1": "2 Hg at 2.35 and 3.24 Å and 2 Tl at 3.26 and 3.28 Å", "Cl2": "2 Hg at 2.38 and 3.12 Å, 1 Ag at 2.76 Å and 1 Tl at 3.22 Å", "Cl3": "2 Ag at 2.61 and 3.00 Å, 2 Hg at 2.85 and 2.97 Å and 1 Tl at 3.23 Å"}, "shortest_distances_of_other_pairs_Å": {"Ag–Ag": 3.66, "Ag–Hg": 3.8}, "lowest_mixture_of_other_formulas": [{"formula": "TlHg5Cl11", "space_group": "C2/m", "share_of_atoms": 0.425, "formation_energy_eV_per_atom": -0.899, "structure_is_from": "the Materials Project"}, {"formula": "TlHgCl3", "space_group": "Pnma", "share_of_atoms": 0.375, "formation_energy_eV_per_atom": -1.022, "structure_is_from": "the Materials Project"}, {"formula": "AgCl", "space_group": "Fm-3m", "share_of_atoms": 0.2, "formation_energy_eV_per_atom": -0.673, "structure_is_from": "the Materials Project"}], "energy_above_that_mixture_meV_per_atom": 29}, "notes_on_the_results": {"notes": ["DFT reaches this structure both by itself and after a learned potential has taken the relaxation's first steps. No distortion of lower symmetry was looked for, except any that an order of spins or orbitals brings, so the crystal may be unstable against one.", "The crystal's relaxation moved far from the starting structure.", "Through its 8 Cl, Tl shares edges with 2 Tl, 3 Ag and 6 Hg, and corners with 4 Hg. Through its 6 Cl, Ag shares edges with 3 Tl, 2 Ag and 4 Hg, and corners with 4 Hg. Through its 6 Cl, Hg shares edges with 3 Tl, 2 Ag and 3 Hg, and corners with 2 Tl and 2 Ag.", "No moments survive from a start with parallel spins.", "The band gap is indirect, from a point near k = (0.64, 0, 0.4) to Γ. The least direct gap lies at Γ. Here k is in the reciprocal axes of the conventional cell."], "on_the_method": {"known_error": "On compounds with a large volume per atom in our tests, it missed measured formation enthalpies by 0.06 eV per atom and volumes by 1.7% on average. Its competing phases and elements may have used any of our builds. Put on one zero, their energies agreed within 0.13 meV per atom in nine of ten, but about one magnetic run in fifty ended in another state."}}, "run_times": {"relaxation_and_ground_state": ["The learned potential PET-MAD, first guess at the structure, which DFT may not use (20 atoms): 12 s on 4 vCPUs (Intel Xeon).", "Our DFT code, r²SCAN+rVV10 single point, 2 runs (20 atoms, 18 k-points, spin-polarised): 5 to 19 s each on 16 vCPUs.", "Our DFT code, r²SCAN+rVV10 single point (20 atoms, 12 k-points): 19 s on 4 vCPUs (Intel Xeon).", "Our DFT code, r²SCAN+rVV10 relaxation, 5 runs (20 atoms): from 8 s (18 k-points, 2 steps) to 43 s (18 k-points, 16 steps) on 16 vCPUs (Intel Xeon), summing to 2.1 min.", "Our DFT code, r²SCAN+rVV10 single point with band energies, 2 runs (20 atoms, 18 k-points): 16 s (bands at 20 k-points) and 28 s (bands at 56 k-points) on 16 vCPUs (Intel Xeon).", "Our DFT code, r²SCAN+rVV10+SOC single point with band energies (20 atoms, 12 k-points, bands at 12 k-points): 11 s on 16 vCPUs (AMD EPYC).", "Together these used 57 vCPU-minutes."]}}